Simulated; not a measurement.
{"formula": "NpNi4Hg", "space_group": "F-43m", "property": "optical response and colour of a metal", "method": {"name": "r²SCAN", "program": "dft", "known_error": "In our tests on 21 metals, its reflectance near 633 nm missed the measured one by 4 percentage points in the median, but by 19 to 28 in copper, TiN and AuAl₂, and in an earlier test by 38 in VN."}, "notes": ["The spectrum is that of independent particles, without local fields or spin–orbit coupling. The free electrons' damping isn't calculated, but taken as 0.1 eV. The transitions between bands are smeared by 0.1 eV, and their lifetimes, which would smooth peaks and dips, are left out.", "A reflectance is a flat surface's at normal incidence, and the colour is that of its mirror reflection in daylight. They and ε are means over polarisations. The film is free-standing and has that mean ε, and the sunlight is AM1.5G. The sphere is far smaller than the wavelength, and a value for a range is a mean over photon energy.", "The lowest plasmon is taken as the first energy at which ε₁ rises through zero with an ε₂ under 2, or under 5 if that zero is sharp. The strongest peak of energy loss can lie far higher. Over 8 eV ε₁ often grazes zero, so the plasmon can be many eV wide, and another zero could have counted. Its energy hasn't been tested against measurement.", "The remaining notes are on the crystal's structure and ground state.", "A partly filled 5f shell has several states in r²SCAN, and a calculation can end in one that is up to 0.1 eV per atom above the lowest, with another gap and another ranking of the magnetic orders. In our tests, r²SCAN's volumes for metals with moments on uranium, plutonium or americium ran from 6% too small to 15% too large.", "The ground state's moments on neptunium are the spins alone, without the orbital moments that spin–orbit coupling brings. The real moments on neptunium, and their order, may be quite different, and in many such metals they vanish.", "DFT can miss strong correlation in the 5f bands of neptunium, so the real states at the Fermi level may be quite different.", "r²SCAN can give a metal moments that are too large, or that the real one lacks, and can choose the wrong order."], "caution": "Some of these results are doubtful; see the notes after them.", "structure": {"cell": {"a": 7}, "sites": [["Np", "4a", 0, 0, 0], ["Ni", "16e", 0.6243, 0.6243, 0.6243], ["Hg", "4c", 0.25, 0.25, 0.25]], "relaxed_in": "r²SCAN", "starting_structure": "a calculated one from the Alexandria database"}, "values": {"unscreened_plasma_energy_of_free_electrons_eV": 1.8, "polarisation_of_plasmon_and_onset": "in the direction in which the crystal conducts best", "lowest_plasmon_eV": 11.74, "interband_onset_eV": null, "reflectance_percent": {"450 nm": 54, "550 nm": 57, "633 nm": 57, "650 nm": 58}, "permittivity_at_633_nm": {"ε1": 0.21, "ε2": 25}, "interband_ε2": {"0.5 eV": 65, "0.75 eV": 54, "1 eV": 48, "1.25 eV": 42, "1.5 eV": 35, "2 eV": 25, "3 eV": 15, "5 eV": 8.9}, "colour_CIELAB": {"L*": 80, "a*": 1, "b*": 2, "C*": 2}, "sunlight_absorbed_by_an_opaque_piece_percent": 41, "daylight_through_a_10_nm_film_percent": 20, "width_of_hyperbolic_range_eV": null, "absorption_of_a_small_sphere_in_water_um2_per_um3": {"400 to 700 nm": 14, "700 to 1350 nm": 3.7}, "mean_interband_ε2_from_800_to_2500_nm": 49}, "ground_state": {"method": "r²SCAN", "program": "dft", "energy_above_hull_meV_per_atom": 0, "magnetic_order": "antiferromagnetic"}, "notes_on_the_results": {"notes": ["The free electrons' plasma energy is 1.80 eV (2.0 at 55° from b, 1.7 at 39° from c and 1.7 at 37° from b). The plasmon is given for light polarised in the direction in which the crystal conducts best. That polarisation's ε₁ first rises through zero at 0.19 eV, but with an ε₂ of 84 that is too damped to count as a plasmon. The lowest zero that is sharp, or has little loss, is the plasmon at 11.74 eV.", "Up to 8 eV, the mean ε₂ of the transitions between bands has a local peak of 70 at 0.6 eV. For light polarised in the direction in which the crystal conducts best, the ε₂ of the transitions between bands is already over 1 at 0.3 eV, the lowest energy that is looked at, so no onset is given. A clear window, in which it stays under 1 just above the plasmon, is looked for only where the plasmon lies under 5 eV.", "At 633 nm, by axis, ε is −0.32 + 25i at 35° from a, −0.32 + 25i at 45° from c and 1.3 + 26i at 55° from b.", "The absorption of a small sphere of it in water has no strong, clear peak between 0.5 and 5 eV, but rises to 59 μm² per μm³ by 5 eV. The sphere's plasmon needs ε₁ near −3.5 and a small ε₂.", "From 1.80 eV to 2.04 eV, ε₁ is negative for one polarisation and positive for another, and that is the widest of several such stretches. But to count as hyperbolic it has to be larger in size than ε₂ in both, and no such range is 0.05 eV wide. Within that stretch it comes nearest at 1.86 eV, where ε is −0.93 + 26i at 39° from a and 0.97 + 26i at 55° from b.", "These are the figures of the magnetic order that is given, and can change much with that order. The plasma energy and colour can be far off if the moments are false. Correlation, which makes the electrons of a narrow f band heavier, is left out, so the real plasma energies are probably lower. Its magnetic order, with its orbitals, has less symmetry than the structure, and so adds to any difference between polarisations. Domains, or warmth, would average that part out. r²SCAN misplaces the f levels of Np, so the transitions from or to them are unreliable.", "The order of its spins splits polarisations that the structure makes alike, so its contrast between polarisations and any hyperbolic range may owe something to that order, and aren't given as values."]}, "run_times": {"this_property": ["r²SCAN single point with independent-particle optics (12 atoms, 512 k-points, 117 empty bands, k·p interpolation between the k-points, spin-polarised): 47 min on 16 vCPUs (Intel Xeon)."]}}